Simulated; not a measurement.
{"formula": "Mg2CuIn", "space_group": "Amm2", "property": "optical response and colour of a metal", "method": {"name": "r²SCAN", "program": "dft", "known_error": "In our tests on 21 metals, its reflectance near 633 nm missed the measured one by 4 percentage points in the median, but by 19 to 28 in copper, TiN and AuAl₂, and in an earlier test by 38 in VN."}, "notes": ["The spectrum is that of independent particles, without local fields or spin–orbit coupling. The free electrons' damping isn't calculated, but taken as 0.1 eV. The transitions between bands are smeared by 0.1 eV, and their lifetimes, which would smooth peaks and dips, are left out.", "A reflectance is a flat surface's at normal incidence, and the colour is that of its mirror reflection in daylight. They and ε are means over polarisations. The film is free-standing and has that mean ε, and the sunlight is AM1.5G. The sphere is far smaller than the wavelength, and a value for a range is a mean over photon energy. The dip is the lowest clear local minimum from 390 to 750 nm, and its place is only rough.", "r²SCAN puts the filled d bands of Cu too high, so any transitions from them begin too low, in a true metal by some tenths of an eV.", "The lowest plasmon is taken as the first energy at which ε₁ rises through zero with an ε₂ under 2, or under 5 if that zero is sharp. The strongest peak of energy loss can lie far higher. Over 8 eV ε₁ often grazes zero, so the plasmon can be many eV wide, and another zero could have counted. Its energy hasn't been tested against measurement."], "values": {"unscreened_plasma_energy_of_free_electrons_eV": 6.89, "least_unscreened_plasma_energy_over_polarisations_eV": 5.76, "polarisation_of_plasmon_and_onset": "along b", "lowest_plasmon_eV": 11.58, "interband_onset_eV": null, "reflectance_percent": {"450 nm": 77, "550 nm": 73, "633 nm": 77, "650 nm": 77}, "permittivity_at_633_nm": {"ε1": -22, "ε2": 25}, "dip_in_reflectance": {"wavelength_nm": 530, "reflectance_percent": 73}, "interband_ε2": {"0.5 eV": 74, "0.75 eV": 25, "1 eV": 19, "1.25 eV": 28, "1.5 eV": 38, "2 eV": 23, "3 eV": 9.1, "5 eV": 2.4}, "plasmonic_quality_−ε1/ε2_at_633_nm": 0.88, "colour_CIELAB": {"L*": 89, "a*": 2, "b*": -2, "C*": 3}, "sunlight_absorbed_by_an_opaque_piece_percent": 24, "daylight_through_a_10_nm_film_percent": 17, "width_of_hyperbolic_range_eV": 0.0, "absorption_of_a_small_sphere_in_water_um2_per_um3": {"400 to 700 nm": 9.6, "700 to 1350 nm": 3.0}, "mean_interband_ε2_from_800_to_2500_nm": 31}, "structure": {"cell": {"a": 4.425, "b": 3.225, "c": 10.819}, "sites": [["Mg", "2a", 0, 0, 0], ["Mg", "2b", 0.5, 0, 0.3372], ["Cu", "2a", 0, 0, 0.7472], ["In", "2b", 0.5, 0, 0.6099]], "relaxed_in": "r²SCAN", "starting_structure": "a calculated one from the Alexandria database"}, "ground_state": {"method": "r²SCAN", "program": "dft", "energy_above_hull_meV_per_atom": 79, "magnetic_order": "none"}, "notes_on_the_results": {"notes": ["The free electrons' plasma energy is 6.89 eV (7.1 along a, 7.7 along b and 5.8 along c). The plasmon is given for light polarised along b, where the crystal conducts best. With the transitions between bands, the lowest plasmon lies at 11.58 eV, where that polarisation's ε₁ rises through zero and ε₂, with the free electrons' part, is 0.35.", "Up to 8 eV, the mean ε₂ of the transitions between bands has a local peak of 38 at 1.6 eV. For light polarised along b, the ε₂ of the transitions between bands is already over 1 at 0.3 eV, the lowest energy that is looked at, so no onset is given. A clear window, in which it stays under 1 just above the plasmon, is looked for only where the plasmon lies under 5 eV.", "At 633 nm, by axis, ε is −14 + 21i along a, −26 + 13i along b and −26 + 41i along c. Depending on the polarisation, it reflects 69% along a, 84% along b and 76% along c, a contrast of 15 points.", "The absorption of a small sphere of it in water has no strong, clear peak between 0.5 and 5 eV, but rises to 154 μm² per μm³ by 5 eV. The sphere's plasmon needs ε₁ near −3.5 and a small ε₂.", "From 0.98 eV to 1.65 eV, ε₁ is negative for one polarisation and positive for another. But to count as hyperbolic it has to be larger in size than ε₂ in both, and no such range is 0.05 eV wide. Within that stretch it comes nearest at 1.16 eV, where ε is −20 + 20i along a, −46 + 30i along b and 17 + 28i along c."]}, "run_times": {"this_property": ["r²SCAN single point with independent-particle optics (4 atoms, 756 k-points, 378-point k-mesh for the optics, 51 bands, k·p interpolation between the k-points): 31 s on 4 vCPUs (AMD EPYC)."]}}